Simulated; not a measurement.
{"film": "hydrogenated amorphous silicon carbonitride (SiCN:H) with 21% H", "guest": "Sn", "charge": "0", "method": "Plane-wave PAW DFT in our DFT code, at Γ, in fixed periodic cells with one added atom of the guest. Many starts were proposed by a learned potential, and r²SCAN found every structure here, with a cutoff of 330 eV, coarse grids and a held total spin. Energies are single points at those structures, with a free spin and the program's search for lower electronic states, in r²SCAN, r²SCAN+rVV10 and PBEsol at 570 eV, and in HSE06 and DD-PBE0 at 510 eV. (The cutoffs are smooth, and the program's warnings quote their upper ends, 10% higher.) Another method may prefer another site, spin or path than r²SCAN's. DD-PBE0 is PBE0 with 1/ε∞ of exact exchange, here 0.23. A full shell with a wide gap was tested for a magnetic state only in r²SCAN. There is no spin–orbit coupling, and no thermal or zero-point term. A cell's highest filled and lowest empty Kohn–Sham levels are given where they lie at the guest, shifted for its images, which can put them outside the gap.", "cells": "The film is modelled by 5 periodic cells, with no surface, which were chosen from 12 for a low energy and a wide gap. Each was built from chosen groups, with no dangling bond, by Wooten, Winer and Weaire's bond switching on our own rough springs, at a chosen 2.35 g/cm³, so its chemistry is assumed, and a deposited film has more defects. The learned potential PET-MAD-S 1.6 then relaxed each, with or without a brief anneal, and kept whichever of 60 or more local disturbances lowered it, and r²SCAN+rVV10 relaxed it to zero stress. This record uses 2 of them. Once relaxed, the first has one twofold N.", "check_against_measurements": "This film and charge haven't been checked. In the method's main check, which it missed, singly charged ions' barriers in SiO₂ and As₂Se₃ were about a quarter too low. Six looser comparisons were from 56% too low to 31% too high, and four disputed or doubtful measurements were missed by factors of 2 to 9.", "known_errors": "Cells' barriers scatter by a median 21% of their mean. A missed chain leaves a barrier too high, and a missed site too low. Searched twice as hard from another seed, 11 barriers under 2.8 eV moved by a mean of 7% (37% at worst). Higher ones are usually too high: 11 moved by a mean of 12% (39% at worst), mostly downwards. The RPA, at r²SCAN's structures, differed from 113 full shells' barriers by a mean of 4%, and VASP's r²SCAN from 14 barriers by 1%. In cells four times as large, 9 barriers at charge +1 moved by a mean of 1.4%, and 3 other saddles weren't found again. Real films have rarer and deeper traps, and other defects, than a few small cells do.", "film_alone": {"atoms_in_a_cell": {"Si": 46, "N": 32, "C": 26, "H": 28}, "density_g_per_cm3": 2.51, "r²SCAN_permittivity_at_Γ_as_a_median_of_three_cells": {"static": 7.48, "optical": 4.29}, "gap_at_Γ_eV": {"r²SCAN": 3.16, "r²SCAN+rVV10": 3.14, "PBEsol": 2.68, "HSE06": 3.91, "DD-PBE0": 4.5}, "flaws_summed_over_these_cells": {"N with 2 bonds": 1, "C with 5 bonds": 1, "Si with 5 bonds": 1, "N with 4 bonds": 1}}, "definitions": "A cell's barrier is the highest top on the lowest chain of hops found that takes the guest from its lowest site to a site at least 10 Å away, and counts from the lowest site. The search, in r²SCAN, pulled the guest from the low sites in many directions, ran elastic bands between some of them, converged the saddles that mattered, and relaxed to both sides of each. The other methods were run only at the first site and r²SCAN's one or two highest tops, so they can miss their own highest. It's that atom's own barrier, with no field and no other defect. The charge is the whole cell's, and the barrier has no correction for its images. The film's strain energy is that of its atoms as they stand, with the guest taken away, over the untouched film. Its lasting change compares the last site with the first, each emptied and relaxed. Two of the film's atoms count as bonded up to 0.33 Å over their covalent radii's sum, unless both are Si, Ge, B or P and they share two or more N, O or C neighbours. A bond is listed as broken or made only if their distance also changes by over 0.5 Å, and a metal's contacts with metals, Si or Ge aren't listed.", "this_charge's_mean_energy_over_the_stablest_at_mid-gap_eV": {"r²SCAN": 0.0, "HSE06": 0.0}, "methods_spread_percent_of_r²SCAN's": 12, "methods_agree_on_the_cells'_order": true, "by_cell": {"cell 1": {"search": "5 paths that a learned potential proposed, 1618 pulls (536 of them drawing together atoms of the film that had lost a bond) and 36 bands met 552 sites and 150 converged saddles, in 71,752 force calls, of which the last 6,066 gained little or nothing.", "r²SCAN": {"lowest_site": {"film's_bonds_changed": {"broken": {"Si–C": 3, "Si–N": 5, "Si–H": 1, "N–H": 1}, "made": {"Si–N": 4, "Si–C": 2, "Si–H": 2}}, "neighbours_Å": "H 1.96, N 2.06, N 2.09", "guest's_Bader_charge_e": 1.25, "cell's_moment_μB": 0, "highest_filled_level": {"over_the_film's_valence_edge_eV": -0.03, "share_on_the_guest": 0.22}, "film's_strain_energy_eV": -0.18, "atoms_within_3.6_Å_of_the_guest_xyz": "H 0.83 1.76 0.20; N -1.32 1.48 -0.53; N -0.29 0.24 2.05; H 1.61 -0.73 -1.78; H -1.56 -0.64 -2.21; H -0.49 -2.36 1.56; H 0.97 0.65 -2.66; H -1.32 -2.20 -1.49; Si -0.36 -1.36 2.65; H 2.56 -1.14 1.22; C 1.34 -0.36 -2.77; H 1.17 -2.88 0.04; Si 1.08 2.89 1.14; C -1.43 -1.71 -2.46; H -2.41 -2.16 0.88; Si -2.63 2.13 0.43; N -3.03 -1.42 1.17; H 3.02 1.85 0.56; Si -1.74 2.57 -1.82"}, "highest_top": {"distance_from_the_lowest_site_Å": 4.1, "film's_bonds_changed_since_then": {"broken": {"Si–H": 1}, "made": {"Si–N": 2}}, "neighbours_Å": "H 1.75, H 2.18, H 2.28, N 2.34", "guest's_Bader_charge_e": 1.11, "cell's_moment_μB": 0, "lowest_empty_level": {"over_the_film's_valence_edge_eV": 1.63, "share_on_the_guest": 0.4}, "film's_strain_energy_eV": 1.98, "atoms_within_3.6_Å_of_the_guest_xyz": "H 1.28 1.12 -0.44; H -1.56 -0.10 1.52; H -0.23 -1.23 -1.91; N 1.33 -0.20 1.91; H 1.06 0.06 -2.16; H 2.20 -0.29 1.38; C 0.30 -0.58 -2.62; H -2.54 0.18 -1.51; H 0.78 2.98 0.10; H -1.23 2.91 0.46; Si -1.32 -0.33 2.95; H -1.40 -3.00 0.11; H 2.67 2.14 0.57; Si 1.43 1.41 2.90; H -2.87 -2.08 0.30"}, "hops": [{"top_eV": 1.75, "neighbours_at_the_top_Å": "H 1.68, N 2.01, N 2.03, Si 2.70", "next_site_eV": 0.15, "neighbours_there_Å": "H 1.69, N 2.01, N 2.04, Si 2.52", "guest_moves_Å": 0.8, "film's_largest_move_Å": 2.8}, {"top_eV": 1.31, "neighbours_at_the_top_Å": "H 1.79, N 2.08, N 2.12, Si 3.06", "next_site_eV": 0.27, "neighbours_there_Å": "H 2.01, N 2.07, N 2.15", "guest_moves_Å": 0.7, "film's_largest_move_Å": 2.1, "lesser_sites_passed": 1}, {"top_eV": 1.64, "neighbours_at_the_top_Å": "N 2.04, N 2.09", "next_site_eV": 0.96, "neighbours_there_Å": "N 2.05, N 2.13", "guest_moves_Å": 0.6, "film's_largest_move_Å": 3.6}, {"top_eV": 3.89, "neighbours_at_the_top_Å": "H 1.75, H 2.18, H 2.28, N 2.34", "next_site_eV": 2.01, "neighbours_there_Å": "N 2.09, C 2.50, N 2.65", "guest_moves_Å": 7.8, "film's_largest_move_Å": 1.2, "lesser_sites_passed": 3}, {"top_eV": 3.11, "neighbours_at_the_top_Å": "N 2.10, N 2.66", "next_site_eV": 2.61, "neighbours_there_Å": "N 2.13, N 2.18", "guest_moves_Å": 1.8, "film's_largest_move_Å": 3.0}, {"top_eV": 3.85, "top_is": "the highest point of a pull or a band, as no saddle converged", "neighbours_at_the_top_Å": "H 2.17, H 2.18, N 2.21, N 2.23, H 2.26, H 2.29", "next_site_eV": 2.15, "neighbours_there_Å": "N 2.09, H 2.19, N 2.44, N 2.64", "guest_moves_Å": 3.5, "film's_largest_move_Å": 2.7, "lesser_sites_passed": 1}], "film's_bonds_changed_at_the_end": {"broken": {"Si–H": 1}, "made": {"Si–N": 1, "Si–H": 1}}, "lasting_change_in_the_film_eV": 2.29}}, "cell 2": {"search": "12 paths that a learned potential proposed, 194 pulls and 13 bands met 102 sites and 34 converged saddles, in 10,623 force calls, of which the last 4,942 gained little or nothing.", "r²SCAN": {"lowest_site": {"film's_bonds_changed": {"broken": {"Si–N": 1, "Si–C": 1}}, "neighbours_Å": "H 2.22, C 2.46, Si 2.58, N 2.66", "guest's_Bader_charge_e": 0.73, "cell's_moment_μB": 0, "lowest_empty_level": {"over_the_film's_valence_edge_eV": 2.26, "share_on_the_guest": 0.2}, "film's_strain_energy_eV": 1.55, "atoms_within_3.6_Å_of_the_guest_xyz": "H -1.37 -0.11 -1.75; H -0.42 1.78 1.59; H -2.30 0.77 0.34; C 1.61 -1.83 0.31; H 1.33 1.57 1.46; Si -1.46 -1.94 0.88; N 0.64 -0.23 2.57; H -0.12 -0.91 2.63; Si 2.17 -1.28 -1.28; Si 1.99 -1.22 2.04; H 1.23 2.44 -1.54; H -1.81 1.26 2.42; C -0.96 1.94 2.53; C -3.19 0.93 -0.26; Si -1.17 -0.21 -3.21; H -3.29 0.12 -0.97; C 3.20 0.21 -1.45; C -2.43 -1.32 2.24; Si 0.70 -3.47 0.41; N 0.54 0.01 -3.53"}, "highest_top": {"distance_from_the_lowest_site_Å": 4.7, "film's_bonds_changed_since_then": {"broken": {"Si–N": 1}}, "neighbours_Å": "N 2.02", "guest's_Bader_charge_e": 1.18, "cell's_moment_μB": 0, "lowest_empty_level": {"over_the_film's_valence_edge_eV": 1.68, "share_on_the_guest": 0.42}, "film's_strain_energy_eV": 3.83, "atoms_within_3.6_Å_of_the_guest_xyz": "N 1.08 -1.10 1.30; H -0.51 1.42 -1.89; H 0.69 2.39 0.00; H -2.54 0.23 -0.80; C -1.79 1.80 1.29; H 0.56 -2.30 -1.59; Si -2.39 1.68 -0.45; Si 2.25 -2.10 0.30; C -1.16 2.28 -1.74; Si 0.71 -0.75 3.04; C 0.86 3.02 0.88; C 1.62 -2.56 -1.42; Si -2.33 0.42 2.60; H 1.81 2.73 1.31"}, "hops": [{"top_eV": 1.83, "neighbours_at_the_top_Å": "N 2.36, Si 2.44, Si 2.51, C 2.52", "next_site_eV": 1.5, "neighbours_there_Å": "N 2.30, Si 2.47, Si 2.54, C 2.56", "guest_moves_Å": 1.5, "film's_largest_move_Å": 1.7}, {"top_eV": 2.88, "neighbours_at_the_top_Å": "N 2.02", "next_site_eV": 1.79, "neighbours_there_Å": "N 2.10, C 2.70, Si 2.97", "guest_moves_Å": 5.3, "film's_largest_move_Å": 0.7, "lesser_sites_passed": 1}, {"top_eV": 2.25, "neighbours_at_the_top_Å": "H 2.24, C 2.48", "next_site_eV": 1.45, "neighbours_there_Å": "H 1.76, N 2.64, Si 2.69", "guest_moves_Å": 1.7, "film's_largest_move_Å": 2.0}, {"top_eV": 2.61, "neighbours_at_the_top_Å": "H 1.93", "next_site_eV": 1.2, "neighbours_there_Å": "H 1.78, Si 2.69, N 2.70", "guest_moves_Å": 0.6, "film's_largest_move_Å": 2.9}, {"top_eV": 2.85, "neighbours_at_the_top_Å": "Si 2.47", "next_site_eV": 1.89, "neighbours_there_Å": "N 2.17, Si 2.51, N 2.68", "guest_moves_Å": 3.0, "film's_largest_move_Å": 2.1}], "film's_bonds_changed_at_the_end": {"broken": {"Si–N": 1}, "made": {"Si–N": 1, "Si–C": 1}}, "lasting_change_in_the_film_eV": 0.0}}}, "doubts": ["Some of these results are doubtful; see the notes after them."], "notes_on_the_results": {"doubts": ["At the lowest site in cell 1, the guest binds to or undoes a flaw of the cell's own (C with 5 bonds, N with 2 bonds), which may hold some of the charge, and may be rarer in a real film.", "In cell 1 the guest leaves the film damaged, so a lower way probably exists, which may be a collective one.", "At the lowest site in cell 2, the guest binds to or undoes a flaw of the cell's own (N with 4 bonds), which may hold some of the charge, and may be rarer in a real film.", "In cell 2 the guest leaves the film damaged, so a lower way probably exists, which may be a collective one."]}, "run_times": ["further relaxations at one charge, in r²SCAN at the searches' cutoff, in our DFT code, 2 runs (133 atoms): 491 to 1,541 s each on 8 vCPUs (AMD EPYC, Intel Xeon).", "a stretch of the search for hops, in r²SCAN at the searches' cutoff, in our DFT code, 5 runs (133 atoms): 3,862 to 7,423 s each on 16 vCPUs (AMD EPYC 9755, Intel Xeon).", "searches for saddles and their ends with a learned potential, and not DFT, 4 runs (133 atoms): 240 to 325 s each on one shared H100.", "saddles from proposed paths, in r²SCAN at the searches' cutoff, in our DFT code, 2 runs (133 atoms): 5,810 to 8,803 s each on 8 vCPUs (Intel Xeon).", "a stretch of the search for hops, in r²SCAN at the searches' cutoff, in our DFT code, 3 runs (133 atoms): 949 to 4,217 s each on one H100.", "bands that could complete a lower chain, in r²SCAN at the searches' cutoff, in our DFT code, 2 runs (133 atoms): 68 s each on one H100.", "single points in r²SCAN, with the search for lower states, in our DFT code, 8 runs (132 to 133 atoms): 38 to 528 s each on 8 vCPUs (AMD EPYC 9755).", "single points in r²SCAN, then r²SCAN+rVV10, then PBEsol, with the search for lower states, in our DFT code, 6 runs (133 atoms): 106 to 193 s each on 8 vCPUs (AMD EPYC 9755).", "single points in HSE06, then DD-PBE0, with the search for lower states, in our DFT code, 6 runs (133 atoms): 27 to 40 s each on one H100.", "relaxations of the film with the guest taken out, in r²SCAN at the searches' cutoff, in our DFT code, 2 runs (132 atoms): 191 to 370 s each on 4 vCPUs (AMD EPYC 9755)."]}